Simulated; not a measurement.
{"material": "amorphous Sb₃₂Si₇Te₆₁", "nominal_atomic_percent": {"Sb": 32.0, "Si": 7.0, "Te": 61.0}, "how_its_cells_were_made": "A learned potential (a NEP) cooled 6 melts of about 100 atoms (starting temperature 1200 K) at 0.7 to 2.1 K/ps, under 0.3 GPa, and another, PET-MAD, annealed them. VASP, in r²SCAN+rVV10 without spin, then relaxed each glass's atoms and volume at 0 K. The melts were cooled under a load, which was chosen to bring six trial glasses near their measured densities. So fast a quench leaves more disorder than a real glass has, and the composition may really crystallise or unmix.", "cells": 6, "density": {"method": "The volume that VASP's r²SCAN+rVV10 gave after the learned potential's quench.", "known_error": "It was about 4% under the measured density in 32 chalcogenide glasses and films.", "g_per_cm3": 5.58}, "thermal_conductivity": {"method": "Calculated by the harmonic theory of Allen and Feldman, in r²SCAN+rVV10 without spin, by our plane-wave PAW DFT code. That relaxed each cell's atoms again at its volume, to 0.003 eV/Å, and found its force constants by perturbation theory, at 300 eV and Γ. They were interpolated to 4×4×4 wavevectors, with the long-ranged forces of the Born charges. Those forces are left out in cells 1 and 4, where the filled and empty levels at that k-point, which may be a defect's, lie within 0.5 eV, and the levels there are smeared by 0.05 eV. A mode's diffusivity sums its couplings to the others by the heat flux, and we gave that sum's delta function a Gaussian's standard deviation of 0.27 to 0.28 meV, which is four spacings of the lower half of the modes. The modes have Bose–Einstein statistics, and the structure is frozen at every temperature. Anharmonicity, the long free paths of sound waves, any electrons' heat and a film's interfaces are left out.", "known_error": "It usually reads low, and it failed its check on changes. For about 35 chalcogenide glasses and films at room temperature, it gave a median of about 0.75 of the measured value, and 0.6 to 1.15 for eight in ten. Most bulk selenides read about 0.7, as did Ge₂Sb₂Te₅, the best-measured film, while one laboratory's films and two Te-rich glasses mostly read high. It followed the changes among bulk Ge–Ga–Se glasses, but among like tellurides it did worse than assuming none. Other temperatures are unchecked, and many such glasses soften or crystallise below 600 K.", "numerical_tests": "In tests on about ten chalcogenide cells, another k-point moved the value at 300 K by up to 4%, and the recommended 500 eV by about 1% at most. Leaving out the Born charges' forces lowered it by 2 to 6%. VASP's force constants, with our own sum, gave 7% more in one cell. Twice the atoms moved GeSe₂'s by −1 ± 3%.", "cautions": ["Some of these results are doubtful; see the notes after them."], "at_300_k_w_per_m_k": 0.147, "its_standard_error_over_the_cells": 0.005, "by_cell_at_300_k_w_per_m_k": {"1": 0.139, "2": 0.132, "3": 0.152, "4": 0.141, "5": 0.166, "6": 0.15}, "thermal_diffusivity_at_300_k_mm2_per_s": 0.129, "by_temperature_w_per_m_k": {"100 K": 0.138, "150 K": 0.143, "200 K": 0.145, "250 K": 0.146, "300 K": 0.147, "400 K": 0.147, "500 K": 0.148, "600 K": 0.148}, "notes_on_the_results": {"cautions": ["In cell 4, some interpolated modes away from Γ are imaginary, and are left out.", "In cell 4, halving or doubling the Gaussian changes the value at 100 K by 11%."]}}, "minimum_thermal_conductivity": {"method": "Cahill and Pohl's formula, for comparison, with the speeds of sound from Voigt's averages of VASP's r²SCAN+rVV10 elastic constants. For those a learned potential proposed how the ions follow a strain.", "known_error": "It reads high. For about 35 chalcogenides, the value at 300 K was a median 1.3 times the measured one, and 1.1 to 2.1 for eight in ten. Such cells' Young's moduli average about 14% under the measured ones, so the speeds are probably a little low.", "longitudinal_and_transverse_speeds_km_per_s": [2.25, 1.22], "at_300_k_w_per_m_k": 0.24, "at_high_temperature_w_per_m_k": 0.24}, "thermodynamics": {"method": "Our harmonic sums over the same r²SCAN+rVV10 modes of our DFT code, at constant volume.", "known_error": "They weren't checked against measurements. They leave out anharmonicity, expansion, the glass transition and the configurational entropy.", "heat_capacity_j_per_g_k": {"100 K": 0.17, "150 K": 0.188, "200 K": 0.196, "250 K": 0.201, "300 K": 0.203, "400 K": 0.206, "500 K": 0.208, "600 K": 0.208}, "vibrational_entropy_at_300_k_j_per_k_and_mole_of_atoms": 48.5, "zero_point_energy_mev_per_atom": 19.7}, "vibrations": {"method": "Our sums over the same harmonic r²SCAN+rVV10 modes and Allen–Feldman diffusivities of our DFT code, with the cells pooled. A participation ratio is 1 where all atoms share a mode's energy equally.", "known_error": "They weren't checked against measurements. In four cells of various glasses, VASP's wavenumbers agreed within about 5 cm⁻¹ (root mean square). So small a cell describes the lowest band poorly, and overstates a localised mode's participation ratio.", "columns": ["per cent of the modes", "their mean diffusivity in mm²/s", "per cent of the conductivity at 300 K", "their mean participation ratio at Γ", "per cent of the infrared intensity at Γ, by the Born charges of cells 2, 3, 5 and 6"], "by_wavenumber_per_cm": {"0 to 20": [3.4, 0.499, 13.5, 0.42, 1.3], "20 to 40": [12.9, 0.274, 28.1, 0.48, 4.2], "40 to 60": [16.3, 0.186, 24.1, 0.49, 7.5], "60 to 80": [14.4, 0.128, 14.6, 0.43, 11.9], "80 to 100": [11.0, 0.084, 7.3, 0.29, 11.3], "100 to 120": [6.7, 0.061, 3.2, 0.18, 16.9], "120 to 140": [8.5, 0.059, 3.9, 0.22, 13.6], "140 to 160": [12.3, 0.042, 4.0, 0.24, 9.1], "160 to 180": [7.5, 0.021, 1.2, 0.13, 3.8], "180 to 200": [0.1, 0.002, 0.0, 0.03, 0.2], "200 to 220": [0.1, 0.0, 0.0, 0.04, 0.0], "260 to 280": [0.2, 0.0, 0.0, 0.02, 0.2], "280 to 300": [0.3, 0.001, 0.0, 0.02, 0.6], "300 to 320": [0.7, 0.004, 0.0, 0.02, 2.6], "320 to 340": [2.0, 0.004, 0.0, 0.02, 4.7], "340 to 360": [1.8, 0.006, 0.1, 0.02, 5.6], "360 to 380": [1.6, 0.004, 0.0, 0.02, 5.2], "380 to 400": [0.2, 0.001, 0.0, 0.02, 1.3], "440 to 460": [0.1, 0.0, 0.0, 0.02, 0.1]}}, "dielectric_response": {"method": "Perturbation theory in r²SCAN+rVV10 by our DFT code, on one shifted k-point, with the ions' part from the harmonic modes at Γ. One soft mode can dominate that part in a cell, so these are medians over cells 2, 3, 5 and 6.", "known_error": "These weren't checked against measurements, and defect levels in a quenched cell's gap can inflate them. In 99 chalcogenide cells the electronic constant was a median 6% above that of a method in VASP, and the static one 9%. In cells 2, 3, 5 and 6, the program warned that the k-points may be too few for this response.", "electronic_dielectric_constant": 18.6, "static_dielectric_constant": 46.0, "mean_born_charges_e": {"Sb": 3.36, "Si": 2.17, "Te": -2.01}}, "notes_on_the_results": {"remarks": ["1 of the 6 melts showed Bragg peaks at first, and ended amorphous only when cooled again, faster."]}, "run_times": ["r²SCAN+rVV10 relaxation, perturbation theory and Allen–Feldman sums in our DFT code, 2 runs (100 atoms): 2,829 to 3,410 s each on 16 vCPUs (AMD EPYC).", "r²SCAN+rVV10 relaxation, perturbation theory with a field and Allen–Feldman sums in our DFT code, 4 runs (100 atoms): 2,900 to 3,425 s each on 16 vCPUs (AMD EPYC)."]}